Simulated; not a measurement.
{"formula": "SrSb3Te6", "space_group": "P2_1/m", "property": "relaxed structure and formation energy", "method": {"name": "r²SCAN+rVV10", "program": "dft"}, "notes": ["A learned potential took the relaxation's first steps, and DFT finished it. No distortion of lower symmetry was looked for, except any that an order of spins or orbitals brings, so the crystal may be unstable against one.", "The values with spin–orbit coupling rest on a further run, with no atom moved. All the others leave it out.", "The hull is built from a list of measured and predicted phases of these elements, in the same method. Most of those were relaxed by a learned potential and then loosely by DFT, which in a few left the potential's cell as it was.", "The states at the Fermi level are averaged over about 0.1 eV.", "A label such as Sb1 counts that element's sites, in the structure's order.", "The formation energy is relative to fcc Sr (ferromagnetic in r²SCAN+rVV10, unlike the real metal; the moments lower that metal by about 8 meV per Sr atom), rhombohedral Sb and trigonal Te.", "Our list of phases has no other structure of this formula, so none was compared."], "structure": {"cell": {"a": 13.21, "b": 4.239, "c": 13.295, "beta": 112.98}, "sites": [["Sr", "2e", 0.0441, 0.25, 0.2121], ["Sb", "2e", 0.1481, 0.25, 0.6158], ["Sb", "2e", 0.4573, 0.25, 0.3517], ["Sb", "2e", 0.7108, 0.25, 0.9415], ["Te", "2e", 0.1057, 0.25, 0.9875], ["Te", "2e", 0.3766, 0.25, 0.553], ["Te", "2e", 0.469, 0.25, 0.1327], ["Te", "2e", 0.7349, 0.25, 0.7384], ["Te", "2e", 0.7867, 0.25, 0.22], ["Te", "2e", 0.9215, 0.25, 0.5843]], "relaxed_in": "r²SCAN+rVV10", "before_relaxation": {"source": "a calculated one from the Alexandria database", "space_group": "P2_1/m", "cell": {"a": 13.442, "b": 4.296, "c": 13.537, "beta": 113.56}, "sites": [["Sr", "2e", 0.0425, 0.25, 0.2148], ["Sb", "2e", 0.1484, 0.25, 0.6179], ["Sb", "2e", 0.4506, 0.25, 0.354], ["Sb", "2e", 0.7145, 0.25, 0.9378], ["Te", "2e", 0.1006, 0.25, 0.988], ["Te", "2e", 0.3826, 0.25, 0.555], ["Te", "2e", 0.4615, 0.25, 0.1348], ["Te", "2e", 0.7392, 0.25, 0.7365], ["Te", "2e", 0.7879, 0.25, 0.218], ["Te", "2e", 0.9226, 0.25, 0.5821]]}}, "values": {"formation_energy_eV_per_atom": -0.439, "energy_above_hull_meV_per_atom": 65, "cohesive_energy_eV_per_atom": 2.97, "band_gap_eV": 0.0, "states_at_fermi_level_per_eV_per_atom": 0.36, "unenhanced_sommerfeld_coefficient_mJ_per_K2_per_mol_of_atoms": 0.86, "density_g_per_cm3": 5.9, "volume_Å3_per_atom": 34.27, "magnetic_order": "none", "formation_energy_with_spin_orbit_eV_per_atom": -0.434, "band_gap_with_spin_orbit_eV": 0.0, "states_at_fermi_level_with_spin_orbit_per_eV_per_atom": 0.37, "dimensions_of_bonding": 3, "is_polar": false, "nearest_neighbours_Å": {"Sb–Te": 2.84, "Sr–Te": 3.33}, "neighbours": {"Sr": "8 Te at 3.33 to 3.46 Å", "Sb1 and Sb3": "6 Te at 2.84 to 3.44 Å", "Sb2": "6 Te at 2.96 to 3.25 Å [SbTe₆ octahedron, angles 81 to 96°]", "Te1": "2 Sb at 3.08 Å and 3 Sr (2 at 3.37 and 1 at 3.39 Å)", "Te2": "4 Sb (2 at 2.96, 1 at 3.25 and 1 at 3.43 Å)", "Te3": "3 Sb (1 at 2.97 and 2 at 3.04 Å)", "Te4": "3 Sb (1 at 2.84 and 2 at 3.16 Å) and 2 Sr at 3.46 Å", "Te5": "3 Sb (2 at 2.92 and 1 at 3.44 Å, the nearest two 93° apart) and 1 Sr at 3.44 Å", "Te6": "3 Sb (1 at 2.86 and 2 at 3.24 Å) and 2 Sr at 3.33 Å"}, "lowest_mixture_of_other_formulas": [{"formula": "Sb2Te3", "space_group": "R-3m", "share_of_atoms": 0.75, "formation_energy_eV_per_atom": -0.128, "structure_is_from": "the Materials Project"}, {"formula": "SrTe", "space_group": "Fm-3m", "share_of_atoms": 0.2, "formation_energy_eV_per_atom": -2.04, "structure_is_from": "the Materials Project"}, {"formula": "Te", "share_of_atoms": 0.05}], "energy_above_that_mixture_meV_per_atom": 65}, "notes_on_the_results": {"notes": ["Through its 8 Te, Sr shares faces with 2 Sr and 1 Sb, edges with 2 Sr and 6 Sb, and corners with 6 Sb. Through its 6 Te, Sb1 shares edges with 3 Sr and 4 Sb, and corners with 2 Sr and 5 Sb (Sb–Te–Sb 118 to 144°). Through its 6 Te, Sb2 shares edges with 1 Sr and 6 Sb, and corners with 2 Sr and 3 Sb (Sb–Te–Sb 118 to 144°). Through its 6 Te, Sb3 shares a face with 1 Sr, edges with 2 Sr and 4 Sb, and corners with 2 Sr and 2 Sb (Sb–Te–Sb 133°).", "No lower state came from starting with parallel or opposed spins."], "on_the_method": {"known_error": "On compounds with a large volume per atom in our tests, it missed measured formation enthalpies by 0.06 eV per atom and volumes by 1.7% on average. Its competing phases and elements may have used any of our builds. Put on one zero, their energies agreed within 0.13 meV per atom in nine of ten, but about one magnetic run in fifty ended in another state."}}, "run_times": {"relaxation_and_ground_state": ["The learned potential PET-MAD, first guess at the structure, which DFT may not use (20 atoms): 14 s on 4 vCPUs (AMD EPYC).", "r²SCAN+rVV10 single point, 11 runs: from 8 s (20 atoms, 56 k-points, light settings) to 1.7 min (20 atoms, 56 k-points, spin-polarised, light settings) on 16 vCPUs (Intel Xeon), summing to 7.0 min.", "r²SCAN+rVV10 relaxation, 2 runs (20 atoms): 63 s (56 k-points, 10 steps) and 77 s (140 k-points, 5 steps) on 16 vCPUs (Intel Xeon).", "r²SCAN+rVV10 single point with band energies (20 atoms, 81 k-points, bands at 124 k-points): 49 s on 16 vCPUs (Intel Xeon).", "r²SCAN+rVV10 single point with density of states (20 atoms, 36 k-points, 288-point k-mesh for the density of states): 46 s on 16 vCPUs (Intel Xeon).", "r²SCAN+rVV10+SOC single point with density of states (20 atoms, 36 k-points, 288-point k-mesh for the density of states): 1.7 min on 16 vCPUs (Intel Xeon).", "Together these used 3.4 vCPU-hours."]}}